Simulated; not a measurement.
{"formula": "MoCoB", "space_group": "Pnma", "property": "surface energy and work function", "of": {"face": "(2 1 0)", "termination": "B, with Mo at 0.21 Å beneath it as cut"}, "method": {"name": "r²SCAN on a slab", "program": "dft", "known_error": "In our r²SCAN tests, work functions were 0.2 eV too low on average and up to 0.7 (37 faces of 16 crystals), and five elements' mean surface energies within 21% of measurement; compounds' are untested."}, "notes": ["The slab has no spin, so any moment that Co would take up at the face is left out.", "The surface stress is rough: in our test on one face of a metal, it went from 0.8 to 1.9 N/m with the mesh and the thickness.", "The slab is bare and stoichiometric. A learned potential (PET-OMat) chose its cut and starting positions, from which r²SCAN relaxed it. A reconstruction may have been missed, and no other thickness was tried.", "The remaining notes are on the crystal's structure and ground state.", "r²SCAN puts the magnetic metals Cr, Fe and Co too low in energy beside many of their compounds, so one that has been made can seem unstable, most of all where that element is among its competing phases."], "values": {"surface_energy_J_per_m2": 3.26, "work_function_eV": 4.92, "tensile_surface_stress_averaged_over_directions_N_per_m": 3.8, "outer_atoms_move_out_from_slab_middle_A": {"B": -0.13}}, "structure": {"cell": {"a": 5.708, "b": 3.223, "c": 6.565}, "sites": [["Mo", "4c", 0.027, 0.25, 0.174], ["Co", "4c", 0.143, 0.25, 0.5577], ["B", "4c", 0.2732, 0.25, 0.8755]], "relaxed_in": "r²SCAN", "starting_structure": "a measured one from the Crystallography Open Database", "slab": {"atoms": 60, "thickness_A": 10.7, "surface_cell": {"a": 6.56, "b": 8.61, "gamma": 90.0}}}, "ground_state": {"method": "r²SCAN", "program": "dft", "energy_above_hull_meV_per_atom": 5, "magnetic_order": "none"}, "notes_on_the_results": {"notes": ["The cut breaks 21.2 Mo–Co (2.58 to 2.67 Å), 14.2 Co–B (2.06 to 2.16 Å), 14.2 Mo–B (2.37 to 2.38 Å), 10.6 Mo–Mo (2.81 to 3.02 Å) and 3.5 Co–Co (2.42 Å) bonds per nm², for the two new faces together."]}, "run_times": {"this_property": ["The learned potential PET-OMat, first guess at the structure, which DFT may not use (12 atoms): 12 s on 4 vCPUs (AMD EPYC).", "The learned potential PET-OMat, screening and relaxations of candidate slabs, 3 runs (at most 112 atoms): from 47 s (1 face) to 2.2 min (13 faces) on 16 vCPUs, summing to 3.9 min.", "r²SCAN relaxation in a fixed cell (60 atoms, 30 k-points, cell with vacuum, 6 steps): 5 s on one H100 GPU.", "r²SCAN relaxation in a fixed cell (24 atoms, 84 k-points, cell with vacuum, 5 steps): 20 s on 16 vCPUs (AMD EPYC).", "r²SCAN single point (60 atoms, 63 k-points, cell with vacuum): 4 s on one H100 GPU.", "r²SCAN single point, 2 runs (12 atoms): 35 s (1,700 k-points) and 4.6 min (1,953 k-points) on 4 vCPUs.", "r²SCAN single point (24 atoms, 170 k-points, cell with vacuum): 29 s on 16 vCPUs (AMD EPYC).", "r²SCAN relaxation in a fixed cell, 2 runs (cell with vacuum, 6 steps): 39 s (24 atoms, 72 k-points) and 90 s (48 atoms, 36 k-points) on 16 vCPUs (AMD EPYC).", "r²SCAN single point, 4 runs: from 16 s (12 atoms, 1,836 k-points) to 90 s (48 atoms, 85 k-points, cell with vacuum) on 16 vCPUs (AMD EPYC), summing to 2.9 min.", "Together these used 3.0 vCPU-hours and 8 s of an H100.", "These runs were for 4 cuts of its faces together."]}}